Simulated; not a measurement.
{"formula": "CaCuSn2", "space_group": "Immm", "property": "Bader charges", "method": {"name": "r²SCAN, with Bader's analysis of the density", "program": "our DFT code", "known_error": "In our tests on over 100 crystals, our DFT code's and VASP's mean charges of an element differed by 0.01 e in the median, and by about 0.3 e at most, in perchlorates, where our DFT code's match a calculation with all the electrons."}, "notes": ["Sites are numbered by element in the order of the structure's list, and are given only where an element's atoms differ by 0.05 e or more.", "A Bader charge is not an oxidation state: in a salt it's usually smaller, and in an alloy it also counts how the atoms share the space.", "Our own script averages the atoms' charges, and gives any maximum of the density on a bond between two like atoms of a non-metal or metalloid to those atoms.", "Electrons between the atoms, as in an electride, count as an atom's unless the density has a maximum there.", "The values leave out spin–orbit coupling."], "caution": "The crystal's structure or ground state is in some doubt; see the notes after the results.", "structure": {"cell": {"a": 4.519, "b": 9.324, "c": 17.935}, "sites": [["Ca", "4g", 0, 0.2337, 0], ["Ca", "4i", 0, 0, 0.1998], ["Cu", "8l", 0, 0.2568, 0.3554], ["Sn", "4i", 0, 0, 0.4179], ["Sn", "4j", 0.5, 0, 0.0771], ["Sn", "8l", 0, 0.3401, 0.1956]], "relaxed_in": "r²SCAN", "starting_structure": "a calculated one from the Alexandria database"}, "values": {"mean_charges_e": {"Ca": 1.39, "Cu": -0.47, "Sn": -0.46}, "charges_of_unlike_sites_e": {"Ca1": 1.43, "Ca2": 1.34, "Sn1": -0.35, "Sn2": -0.88, "Sn3": -0.3}, "mean_basin_volumes_Å3": {"Ca": 15.1, "Cu": 18.6, "Sn": 30.4}}, "ground_state": {"method": "r²SCAN", "program": "our DFT code", "energy_above_hull_meV_per_atom": 38, "magnetic_order": "none"}, "notes_on_the_results": {"notes": ["The remaining notes are on the crystal's structure and ground state.", "Another structure of this formula, one built by analogy with a form of SrCuSn₂, in space group Cmcm, lies 19 meV per atom below the crystal."]}, "run_times": {"this_property": ["Our DFT code, r²SCAN single point with Bader charges (16 atoms, 288 k-points): 30 s on 16 vCPUs (Intel Xeon)."]}}